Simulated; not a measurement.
{"formula": "B", "space_group": "R-3m", "property": "point defect", "of": {"defect": "interstitial H"}, "method": {"name": "r²SCAN supercell at one k-point, searched from several starting structures in PBEsol, corrected for its size, and set against HSE06's band edges", "program": "VASP 6.6.1, with our DFT code for the band edges and the permittivity, and pydefect 0.10.1 for the correction", "known_error": "Hydrogen's levels were 0.07 eV from measured ones on average in eight semiconductors; formation energies were 0.5 eV off for Schottky and Frenkel pairs, nearly all in halides, and a like calculation of neutral oxygen vacancies was 0.8 eV off."}, "notes": ["Charges from +1 to −1 were calculated, in a supercell of 96 atoms whose images lie 9.8 Å apart. There, at one mean-value k-point, away from Γ, VASP relaxed 13 defect structures with PBEsol, and then, with r²SCAN, the best at each charge that the defect held. A relaxation stops, often at its first step in the second functional, once it is predicted to gain under 4 meV more in the first or 8 meV in the second, and that gain is counted. One that runs out of steps may have up to 50 meV left. The size correction (after Kumagai and Oba) uses a static permittivity of 7.4 to 10.1 by axis.", "H₂ is taken as no richer than at 1000 K and 1 bar, and all else is at 0 K.", "Only the nearest neighbours are listed, so longer bonds may be left out.", "The remaining notes are on the crystal's structure and ground state.", "The gap in r²SCAN is typically 20 to 30% too narrow, by our tests."], "caution": "The crystal's structure or ground state is in some doubt; see the notes after the results.", "values": {"host_band_gap_eV": 2.1, "stable_charges": [1, -1], "transition_levels": [{"charges": "+1/-1", "above_valence_band_eV": 1.31, "below_conduction_band_eV": 0.79}], "formation_energy_with_fermi_level_at_valence_band_top_eV": {"+1": 1.6, "0": 3.13, "-1": 4.22}, "formation_energy_with_fermi_level_in_mid_gap_eV": 2.65, "growth_for_these_energies": {"favours_the_defect": "most", "chemical_potentials_from_elements_at_0_K_eV": {"H": -0.71}, "in_equilibrium_with": ["H₂ gas at 1000 K and 1 bar"]}, "capture_of_a_carrier": {"charge_before": -1, "captures": "hole", "zero_phonon_line_eV": 1.09, "relaxation_energy_eV": 0.43, "mean_phonon_energy_meV": 118, "huang_rhys_factor": 3.6, "classical_barrier_to_nonradiative_capture_eV": 0.25, "emission_peak_if_radiative_eV": 0.66, "emission_width_at_300_K_eV": 0.54}}, "structure": {"cell": {"a": 4.899, "c": 12.514}, "sites": [["B", "18h", 0.1185, 0.8815, 0.3914], ["B", "18h", 0.1371, 0.8629, 0.1424]], "relaxed_in": "r²SCAN", "starting_structure": "a measured one from the Crystallography Open Database"}, "ground_state": {"method": "r²SCAN", "program": "our DFT code", "energy_above_hull_meV_per_atom": 0, "magnetic_order": "none"}, "notes_on_the_results": {"notes": ["Aligned by the mean electrostatic potential, HSE06's valence-band top lies 0.36 eV below r²SCAN's, and its conduction-band bottom 0.14 eV above r²SCAN's, whose gap is 1.61 eV with the supercell's settings. Unless it is said below, a deep level stays put while those edges move, so its depth changes by that edge's shift.", "The level (+1/−1) takes more than one electron at once (negative U), and there the charge 0 lies 0.22 eV higher.", "At a charge of +1, it has 2 B at 1.25 Å. At a charge of −1, it has 1 B at 1.16 Å.", "At a charge of −1 the defect can capture a hole from the valence-band top, which frees 1.09 eV. The atoms then move, by 1.1 amu^½ Å in mass-weighted distance, and give 0.43 eV to phonons, so the emission peaks at 0.66 eV. By the forces that set off that motion, the phonons' mean energy is 118 meV, and so the Huang–Rhys factor is 3.6. That makes the band 0.53 eV wide at half its height in the cold, and 0.54 eV at 300 K. The two states' parabolas cross 0.25 eV up, which is the classical barrier to capture without light. Any error in HSE06's gap passes into these energies. This capture is at the level (0/−1), 1.09 eV above the valence-band top and 1.01 eV below the conduction-band bottom. That isn't among the levels above, since the state at a charge of 0 misses being stable by 0.22 eV where it comes nearest. In that state, with one unpaired electron and 59% of the atoms' spin on three B and one H, it has 1 B at 1.22 Å. Stiff modes rule the phonons' mean energy, so the Huang–Rhys factor is a lower bound. In our tests in GaN, this method's emission peaks were 0.15 to 0.9 eV too low.", "The remaining notes are on the crystal's structure and ground state.", "Learned potentials relaxed some other structures of this formula and put them higher, and DFT didn't calculate them, so one may still be lower."]}, "run_times": {"this_property": ["Our DFT code, r²SCAN single point (12 atoms, 5×5×5 k-mesh): 3 s on 4 vCPUs (AMD EPYC).", "Our DFT code, HSE06 single point with band energies (12 atoms, 5×5×5 k-mesh, bands at 5 k-points): 15 s on 16 vCPUs (AMD EPYC).", "Our DFT code, r²SCAN single point with band energies (12 atoms, 6×6×6 k-mesh, bands at 4 k-points): 8 s on 4 vCPUs (Intel Xeon).", "Our DFT code, r²SCAN DFPT Γ-point phonons, permittivity and Born charges with their ground state (12 atoms, 6×6×6 k-mesh, 6×6×6 k-mesh for the density and further k-points of its own for the field's response): 7 s on 16 vCPUs (AMD EPYC).", "pydefect, finite-size charge corrections, 14 runs: 2 to 3 s each on 4 vCPUs (Intel Xeon), summing to 29 s.", "Its runs, timed or not, include those on the perfect crystal, and any on an element, but not those behind its hull of competing phases."]}}